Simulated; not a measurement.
{"formula": "Ag3Sn", "space_group": "Pmmn", "property": "pair of antisites", "of": {"defect": "Ag and Sn on each other's sites", "charge": 0}, "method": {"name": "r²SCAN supercell, relaxed in a fixed cell", "program": "dft", "known_error": "It wasn't checked against measurement; in seven tests a larger cell changed it by up to 0.34 eV, and may change it by more where the two atoms aren't neighbours or leave their sites."}, "notes": ["Two nearby atoms of unlike elements, from among Ag and Sn, were exchanged in a supercell of 48 atoms that repeats every 9.3 Å, and all atoms were relaxed in the fixed cell.", "An element's sites are numbered in the order in which the structure lists them.", "The values leave out spin–orbit coupling.", "The remaining notes are on the crystal's structure and ground state.", "r²SCAN puts grey tin, the reference for Sn, about 0.1 eV per atom too far below white tin, the metal (against the real difference in Mehl et al., arXiv:2010.07168). So a metal's formation energy can be about 0.1 eV too high for each Sn atom, as our fit to measured intermetallics also finds, with a wide scatter. That changes its energy above the hull only where elemental Sn is a competing phase."], "structure": {"origin_choice": 2, "cell": {"a": 4.802, "b": 6.005, "c": 5.22}, "sites": [["Ag", "2a", 0.25, 0.25, 0.1736], ["Ag", "4e", 0.25, 0.0004, 0.6623], ["Sn", "2b", 0.25, 0.75, 0.1676]], "relaxed_in": "r²SCAN", "starting_structure": "a measured one from the Crystallography Open Database"}, "values": {"energy_to_exchange_two_nearby_atoms_eV": 0.44}, "ground_state": {"method": "r²SCAN", "program": "dft", "energy_above_hull_meV_per_atom": 19, "magnetic_order": "none"}, "notes_on_the_results": {"notes": ["The cheapest pair is Ag2–Sn (2.99 Å), whose exchange takes 0.44 eV.", "The mean distance to the atoms that were nearest to each site goes from 2.98 to 3.04 Å with Sn on Ag2's site and from 2.99 to 2.96 Å with Ag on Sn's site.", "A learned potential (PET-OMat) gave DFT its first guesses, and found no other low minimum by pushing the atoms around this pair, leaving aside any in which it goes back. Also relaxed: Ag2–Sn (2.97 Å), 0.04 eV higher; Ag1–Sn (3.00 Å), 0.07 eV higher; Ag2–Sn (3.04 Å), 0.08 eV higher; Ag1–Sn (2.99 Å), 0.10 eV higher."]}, "run_times": {"this_property": ["The learned potential PET-OMat, relaxations of a supercell with an antisite pair (48 atoms, 5 defect positions): 41 s on 16 vCPUs (AMD EPYC).", "r²SCAN relaxation in a fixed cell, 6 runs (48 atoms, 18 k-points): from 2.4 min (3 steps) to 6.8 min (4 steps) on 16 vCPUs, summing to 20 min.", "r²SCAN single point, 11 runs: from 28 s (8 atoms, 1,134 k-points) to 9.9 min (48 atoms, 18 k-points, spin-polarised) on 16 vCPUs, summing to 52 min.", "r²SCAN single point (8 atoms, 108 k-points): 9 s on 4 vCPUs (AMD EPYC).", "r²SCAN single point, 5 runs (48 atoms, 189 k-points): 4.5 to 11 min each on 32 vCPUs, summing to 30 min.", "Together these used 35 vCPU-hours.", "Its runs, timed or not, include those on the perfect crystal."]}}